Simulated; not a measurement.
{"formula": "Ba(AsF6)2", "space_group": "P1", "property": "relaxed structure and formation energy", "method": {"name": "r²SCAN+rVV10", "program": "dft", "known_error": "On layered crystals in our tests, it missed measured formation enthalpies by 0.08 eV per atom and volumes by 1.9% on average; but in 131 F-rich crystals, r²SCAN+rVV10, mostly without a U, made every volume smaller than the measured one, by 6% on average. Its competing phases and elements may have used one too. Put on one zero, their energies agreed within 0.13 meV per atom in nine of ten, but about one magnetic run in fifty ended in another state."}, "notes": ["The hull is built from a list of measured and predicted phases of these elements, in the same method. Most of those were relaxed by a learned potential and then loosely by DFT, which in a few left the potential's cell as it was.", "A label such as As1 counts that element's sites, in the structure's order.", "The formation energy is relative to bcc Ba, grey As and F₂ molecules.", "The gap of a halide in r²SCAN+rVV10 is typically 25 to 35% too narrow, by our tests."], "caution": "Some of these results are doubtful; see the notes after them.", "structure": {"cell": {"a": 4.907, "b": 5.307, "c": 9.508, "alpha": 89.7, "beta": 104.37, "gamma": 117.48}, "sites": [["Ba", "1a", 0, 0, 0], ["As", "1a", 0.2495, 0.5433, 0.7354], ["As", "1a", 0.3627, 0.6747, 0.2629], ["F", "1a", 0.0426, 0.512, 0.0935], ["F", "1a", 0.3313, 0.8524, 0.8504], ["F", "1a", 0.1953, 0.2412, 0.6461], ["F", "1a", 0.1375, 0.4071, 0.348], ["F", "1a", 0.1862, 0.8836, 0.2862], ["F", "1a", 0.6294, 0.7476, 0.7139], ["F", "1a", 0.4489, 0.4612, 0.9035], ["F", "1a", 0.562, -0.0669, 0.1511], ["F", "1a", 0.5146, 0.4653, 0.2059], ["F", "1a", 0.676, 0.8453, 0.4116], ["F", "1a", 1.0668, 0.6446, 0.5895], ["F", "1a", 0.9018, 0.3549, 0.7907]], "relaxed_in": "r²SCAN+rVV10", "before_relaxation": {"source": "a guess, made by putting other elements into another crystal's structure, and relaxing or resizing it with learned potentials", "space_group": "P1", "cell": {"a": 5.342, "b": 5.43, "c": 9.342, "alpha": 93.92, "beta": 100.3, "gamma": 119.38}, "sites": [["Ba", "1a", 0, 0, 0], ["As", "1a", 0.1914, 0.5273, 0.6881], ["As", "1a", 0.4076, 0.7318, 0.2299], ["F", "1a", 0.0932, 0.5566, 0.0714], ["F", "1a", 0.1962, 0.8055, 0.8055], ["F", "1a", 0.2024, 0.2521, 0.5968], ["F", "1a", 0.2285, 0.4278, 0.3024], ["F", "1a", 0.2378, 0.8993, 0.295], ["F", "1a", 0.443, 0.7843, 0.6114], ["F", "1a", 0.4937, 0.5788, 0.8341], ["F", "1a", 0.5591, 0.0123, 0.1244], ["F", "1a", 0.5616, 0.5654, 0.1348], ["F", "1a", 0.7175, 0.9016, 0.3682], ["F", "1a", 0.89, 0.4812, 0.5644], ["F", "1a", 0.9576, 0.2858, 0.7896]]}}, "values": {"formation_energy_eV_per_atom": -2.774, "energy_above_hull_meV_per_atom": 0, "cohesive_energy_eV_per_atom": 4.04, "band_gap_eV": 6.42, "gap_is_direct": false, "least_direct_gap_eV": 6.46, "density_g_per_cm3": 4.05, "volume_Å3_per_atom": 14.07, "magnetic_order": "none", "dimensions_of_bonding": 2, "is_polar": true, "nearest_neighbours_Å": {"As–F": 1.68, "Ba–F": 2.76}, "neighbours": {"Ba": "12 F at 2.76 to 2.95 Å", "As1 and As2": "6 F at 1.68 to 1.82 Å [AsF₆ octahedron, angles 84 to 96°]", "F1, F2, F7 and F8": "1 As at 1.80 to 1.82 Å and 2 Ba at 2.76 to 2.95 Å", "F3, F4, F10 and F11": "1 As at 1.68 to 1.70 Å", "F5, F6, F9 and F12": "1 As at 1.74 to 1.75 Å and 1 Ba at 2.80 to 2.85 Å"}, "lowest_mixture_of_other_formulas": [{"formula": "Ba(AsF6)F", "space_group": "P-1", "share_of_atoms": 0.6, "formation_energy_eV_per_atom": -3.061, "structure_is_by_analogy": true}, {"formula": "AsF5", "space_group": "P6_3/mmc", "share_of_atoms": 0.4, "formation_energy_eV_per_atom": -2.247, "structure_is_from": "the Materials Project"}], "energy_above_that_mixture_meV_per_atom": -38}, "notes_on_the_results": {"notes": ["DFT reaches this structure both by itself and after a learned potential has taken the relaxation's first steps. No distortion of lower symmetry was looked for, except any that an order of spins or orbitals brings, so the crystal may be unstable against one.", "The crystal's relaxation moved far from the starting structure.", "Through its 12 F, Ba shares faces with 2 As, edges with 2 Ba and 2 As, and corners with 4 Ba and 2 As. Through its 6 F, each As shares a face with 1 Ba, an edge with 1 Ba, and a corner with 1 Ba.", "The strongest bonds, judged by their lengths, form layers, and the shortest contact between those is F–F at 2.80 Å.", "No moments survive from a start with parallel spins.", "The band gap is indirect, from the zone-boundary point k = (0, 0.5, −0.5) to Γ. The least direct gap lies at Γ. Here k is in the reciprocal axes of the conventional cell."]}, "run_times": {"relaxation_and_ground_state": ["The learned potential PET-MAD, first guess at the structure, which DFT may not use (15 atoms): 18 s on 4 vCPUs (Intel Xeon).", "r²SCAN+rVV10 single point, 2 runs (15 atoms, 60 k-points, spin-polarised): 13 to 14 s each on 16 vCPUs (AMD EPYC).", "r²SCAN+rVV10 relaxation, 4 runs (15 atoms): from 9 s (32 k-points, 4 steps) to 21 s (192 k-points, 2 steps) on 16 vCPUs (AMD EPYC), summing to 66 s.", "r²SCAN+rVV10 single point with band energies, 2 runs (15 atoms, 60 k-points): 14 s (bands at 52 k-points) and 25 s (bands at 176 k-points) on 16 vCPUs (AMD EPYC).", "Together these used 36 vCPU-minutes."]}}